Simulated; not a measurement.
{"formula": "Ba2Cu2ThS5", "space_group": "C2/m", "property": "Seebeck coefficient against doping and temperature", "of": {"carriers": "electrons"}, "method": {"name": "Boltzmann equation at a constant relaxation time, on r²SCAN's bands with spin–orbit coupling", "program": "The DFT code and BoltzTraP2 26.3.1", "known_error": "In our only tests with gaps over 1 eV in r²SCAN, on three oxides and TiCoSb, whose gaps reach 2.2 eV, it fell short of all 14 measured coefficients, typically by a third. Our checks add no k-points between the lines that a note describes, so a value can occasionally be off by several times what they show, above all where many bands cross near an edge, as in a supercell."}, "notes": ["Each mass is that of one parabolic band with as many electrons and the same conductivity or Seebeck coefficient. Those are of the electrons alone, and count the undoped crystal's own among them.", "The values without an axis are for grains of all orientations side by side. In so low a symmetry the axes are the conductivity's principal ones, which are found anew at each doping and temperature.", "While one sign of carrier conducts, the coefficient depends on how the relaxation time changes with energy, and not on its length. The second set of values has scattering in proportion to the density of states, which in doped crystals missed measurements by more, nearly always falling short, and sometimes had the wrong sign.", "The highest power factor is sought among the dopings of 10¹⁷ to 10²¹ per cm³ that give the coefficient the carriers' own sign, and leave the Fermi level within 0.5 eV of the gap.", "Doping only moves the Fermi level in the static crystal's bands, which is crude at 10²¹ per cm³. Phonon drag and polarons are left out, and whether the crystal can be so doped or so heated isn't calculated.", "The remaining notes are on the crystal's structure and ground state.", "r²SCAN puts Cu's and Ag's filled d levels too high, so such a compound's gap is typically 0.6 to 1.1 eV too narrow, and can close."], "caution": "Some of these results are doubtful; see the notes after them.", "structure": {"cell": {"a": 13.657, "b": 4.128, "c": 9.44, "beta": 115.47}, "sites": [["Ba", "4i", 0.1759, 0, 0.6901], ["Cu", "4i", 0.4471, 0, 0.7014], ["Th", "2a", 0, 0, 0], ["S", "2d", 0, 0.5, 0.5], ["S", "4i", 0.1453, 0, 0.3127], ["S", "4i", 0.3867, 0, 0.0694]], "relaxed_in": "r²SCAN", "starting_structure": "a measured one from the Crystallography Open Database"}, "values": {"net_doping_per_cm3": [1e+18, 1e+19, 1e+20, 1e+21], "seebeck_coefficient_microvolt_per_K": {"300 K": [-441, -247, -88, -18], "600 K": [-532, -336, -154, null], "900 K": [-566, -388, -200, null]}, "seebeck_coefficient_with_scattering_by_density_of_states_microvolt_per_K": {"300 K": [-392, null, null, null], "600 K": [-476, -280, -102, null], "900 K": [-522, -330, -143, null]}, "seebeck_coefficient_by_axis_microvolt_per_K": {"best conducting": {"300 K": [null, null, null, -21], "600 K": [null, null, null, -41], "900 K": [null, null, null, null]}, "second": {"300 K": [-439, -245, null, -20], "600 K": [null, null, null, -37], "900 K": [null, null, null, -51]}, "third": {"300 K": [null, null, null, null], "600 K": [null, null, null, null], "900 K": [null, null, null, null]}}, "conductivity_over_relaxation_time_1e18_per_ohm_m_s": {"300 K": [null, null, null, 25], "600 K": [null, null, null, 24], "900 K": [null, null, null, 23]}, "conductivity_over_relaxation_time_by_axis_1e18_per_ohm_m_s": {"best conducting": {"300 K": [null, null, null, 41], "600 K": [null, null, null, 40], "900 K": [null, null, null, 38]}, "second": {"300 K": [0.054, 0.54, null, 28], "600 K": [null, null, null, 27], "900 K": [null, null, null, 26]}, "third": {"300 K": [null, null, null, null], "600 K": [null, null, null, null], "900 K": [null, null, null, null]}}, "undoped_seebeck_coefficient_microvolt_per_K": {"600 K": null, "900 K": null}, "undoped_seebeck_coefficient_with_scattering_by_density_of_states_microvolt_per_K": {"600 K": -865, "900 K": -602}, "undoped_seebeck_coefficient_by_axis_microvolt_per_K": {"best conducting": {"600 K": null, "900 K": null}, "second": {"600 K": null, "900 K": null}, "third": {"600 K": null, "900 K": null}}, "undoped_conductivity_over_relaxation_time_1e18_per_ohm_m_s": {"600 K": null, "900 K": null}, "undoped_conductivity_over_relaxation_time_by_axis_1e18_per_ohm_m_s": {"best conducting": {"600 K": null, "900 K": null}, "second": {"600 K": null, "900 K": null}, "third": {"600 K": null, "900 K": null}}, "undoped_carriers_of_each_sign_per_cm3": {"600 K": 2700000000000000.0, "900 K": 1.9e+17}, "fermi_level_above_the_conduction_band_bottom_eV": {"300 K": [-0.07, 0.0, 0.11, 0.42], "600 K": [-0.19, -0.07, 0.08, 0.41], "900 K": [-0.34, -0.16, 0.04, 0.4]}, "conductivity_mass_in_electron_masses": {"300 K": [null, null, null, 1.1], "600 K": [null, null, null, 1.2], "900 K": [null, null, null, 1.2]}, "seebeck_mass_in_electron_masses": {"300 K": [0.66, 0.67, 0.67, null], "600 K": [0.67, 0.68, 0.69, null], "900 K": [0.68, 0.68, 0.69, null]}, "highest_power_factor_over_relaxation_time_1e10_W_per_m_K2_s": {"300 K": null, "600 K": null, "900 K": null}, "doping_at_that_power_factor_per_cm3": {"300 K": null, "600 K": null, "900 K": null}, "seebeck_coefficient_at_that_power_factor_microvolt_per_K": {"300 K": null, "600 K": null, "900 K": null}, "gap_of_these_bands_eV": 1.09}, "ground_state": {"method": "r²SCAN", "program": "dft", "energy_above_hull_meV_per_atom": 0, "magnetic_order": "none"}, "notes_on_the_results": {"notes": ["The undoped crystal's own electrons and holes change the coefficient by 10 μV/K or more up to 10¹⁸ per cm³ at 900 K, and the second set's often at heavier doping and lower temperature too. Those values hang on the gap, and on giving electrons and holes the same relaxation time. r²SCAN usually makes a gap too narrow.", "The bands have a gap of 1.09 eV, against a gap of 1.10 eV without spin–orbit coupling. r²SCAN puts empty f bands too low and filled ones too high, so these results would be unreliable if the narrow f bands of Th lay near a band edge, which this calculation doesn't tell.", "Within 0.3 eV of their bottom, the conduction bands have minima at the zone-boundary point k = (1, 0, 0) (one valley). Here k is in the reciprocal axes of the conventional cell. Valleys with a barrier of under 15 meV between them count as one. Where two bands cross, the interpolation can make the crossing look like a valley.", "The sums count the calculated bands' states within 1.2 eV of the band edges, with BoltzTraP2's limit on the Fermi function's argument (fd._FD_XMAX) set to 60. For the second set, our script finds the mean squared velocity at each energy in bins of 0.005 meV, on up to eight randomly shifted k-meshes.", "BoltzTraP2 interpolated the bands from 1,823 k-points that symmetry leaves distinct, and misses further points near the edges by about 3 meV. The crystal's lattice planes lie up to 8.5 Å apart, so each k-point near a band edge was put on a line of 16 across the zone, at right angles to those planes. As a check, the sums were repeated with lines of half as many, and with a Fourier series that is smoother from one line to the next, each time with other random shifts. That changes the given tables of Seebeck coefficients and conductivities by 5% or less, with a coefficient's size taken as at least 86 μV/K and at most 500. Any that it changes by over 5%, or doesn't give, is null, as is an axis's coefficient wherever its conductivity is. So is any mass or power factor that rests on one, or itself changes by over 10%, or whose best doping isn't settled.", "The undoped values hang on the gap, and the coefficient above all on the assumption that electrons and holes have the same relaxation time. At 600 K they hold only for a perfect crystal, since a real one's defects can outnumber so few carriers. At 300 K so few carriers cross the gap that they aren't given."]}, "run_times": {"this_property": ["r²SCAN+SOC single point with band energies, 3 runs (10 atoms, 48 k-points): from 10 s (bands at 14 k-points) to 57 s (bands at 124 k-points) on 16 vCPUs (Intel Xeon), summing to 87 s.", "r²SCAN+SOC single point with band energies, 7 runs (10 atoms, 48 k-points): from 39 s to 4.1 min (both of those: bands at 239 k-points) on 16 vCPUs (Intel Xeon), summing to 14 min.", "BoltzTraP2, band interpolation and Boltzmann transport, 3 runs (10 atoms, 8 bands): from 14 s (915 irreducible k-points) to 18 s (1,823 irreducible k-points) on 4 vCPUs (AMD EPYC), summing to 48 s.", "BoltzTraP2, band interpolation and search for valleys (10 atoms, 8 bands, 153 irreducible k-points): 3 s on 4 vCPUs (Intel Xeon).", "Together these used 4.1 vCPU-hours."]}}